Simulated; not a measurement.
{"formula": "AcFePuO6", "space_group": "P312", "property": "magnetic ground state among collinear orders", "method": {"name": "r²SCAN+U (U = 2.5 eV on Fe and 1 eV on Pu)", "program": "dft", "known_error": "On oxides and halides with a U in our tests, it told rightly whether a magnet has a net moment or is an antiferromagnet in 158 of 184, missed measured ordered moments by 0.3 μB on average, and gave an order to 10 of 11 that really have none."}, "notes": ["The moments are spins alone, and a site's is that within a sphere whose radius is about 0.4 of its atom's shortest bond.", "The values with spin–orbit coupling rest on a further run, with no atom moved and the spins started along c. All the others leave it out. A small change in an actinide's spin doesn't show that the coupling matters little.", "The moments on plutonium are the spins alone, without the orbital moment, which opposes the spin and is usually as large or larger. The real moments on plutonium, and their order, may be quite different, or they may vanish.", "In our tests on oxides, the gap in r²SCAN with a U missed measured ones by 0.5 eV on average, and was about as often too wide as too narrow.", "With spin–orbit coupling a gap in r²SCAN+U is usually too narrow, so it needn't be nearer the real one than the gap without."], "caution": "Some of these results are doubtful; see the notes after them.", "structure": {"cell": {"a": 5.39, "c": 5.408}, "sites": [["Fe", "1a", 0, 0, 0], ["Ac", "1d", "1/3", "2/3", 0.5], ["Pu", "1e", "2/3", "1/3", 0], ["O", "6l", 0.3294, 0.0341, 0.7907]], "relaxed_in": "r²SCAN+U (U = 2.5 eV on Fe and 1 eV on Pu)", "starting_structure": "a calculated one from the Alexandria database"}, "values": {"magnetic_order": "ferromagnetic", "kind_of_order_is_decided_in_this_method": false, "net_moment_μB_per_formula_unit": 7.0, "magnetisation_T": 0.6, "site_moments_μB": {"Fe": 3.98, "Pu": 2.16}, "with_spin_orbit": {"sizes_of_spin_moments_μB": {"Fe": 3.98, "Pu": 1.99}, "net_spin_moment_μB_per_formula_unit": 6.91}, "without_it_on_the_same_k_points": {"sizes_of_spin_moments_μB": {"Fe": 3.98, "Pu": 2.16}, "net_spin_moment_μB_per_formula_unit": 7.0}, "list_of_orders": [{"order": "spins opposed in none of the Fe–Pu pairs at 3.11 Å, all of the Fe–Fe pairs at 5.41 Å and none of the Fe–Pu pairs at 6.22 Å", "energy_meV_per_magnetic_atom": -0.2}, {"order": "parallel spins", "energy_meV_per_magnetic_atom": 0}, {"order": "spins opposed in 1/3 of the Fe–Pu pairs at 3.11 Å, all of the Fe–Fe pairs at 5.41 Å and all of the Fe–Pu pairs at 6.22 Å", "energy_meV_per_magnetic_atom": 4.0}, {"order": "spins opposed in all of the Fe–Pu pairs at 3.11 Å, all of the Fe–Fe pairs at 5.41 Å and all of the Fe–Pu pairs at 6.22 Å", "energy_meV_per_magnetic_atom": 4.4}, {"order": "Fe opposed to Pu (spins opposed in all of the Fe–Pu pairs at 3.11 Å, none of the Fe–Fe pairs at 5.41 Å and all of the Fe–Pu pairs at 6.22 Å)", "energy_meV_per_magnetic_atom": 5.2}]}, "ground_state": {"method": "r²SCAN+U", "program": "dft", "energy_above_hull_meV_per_atom": 104}, "notes_on_the_results": {"notes": ["By their coarse meshes of k-points, the list's energies can be several meV off.", "The magnetic order is undecided, since the lowest states are too close to rank with confidence. One of them has opposed spins and no net moment, and the values are for another.", "No state is clearly lower than this one, of those found from ten collinear starts. The list's distances and energies, per Fe or Pu atom, are from rougher runs with fewer k-points, on the structure relaxed from parallel spins. With the full k-points, and relaxed only where that promised a gain, the best other state lies 0.2 meV per Fe or Pu atom lower. That is so slight that parallel spins are shown by convention. The gap depends on the order: in r²SCAN+U and on the same k-points, another state, with opposed spins and no net moment, has a gap that is 0.13 eV wider. The list leaves out further states, from +4.2 up.", "The electrons with a U may settle in several states, and this is the lowest that a search found in this cell."]}}